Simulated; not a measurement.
{"formula": "Ag3Ni2RhO6", "space_group": "C2/m", "property": "magnetic ground state among collinear orders", "method": {"name": "r²SCAN+U (U = 2.4 eV on Ni)", "program": "dft", "known_error": "On oxides and halides with a U in our tests, it told rightly whether a magnet has a net moment or is an antiferromagnet in 158 of 184, missed measured ordered moments by 0.3 μB on average, and gave an order to 10 of 11 that really have none. Its competing phases and elements may have used any of our builds. Put on one zero, their energies agreed within 0.13 meV per atom in nine of ten, but about one magnetic run in fifty ended in another state."}, "notes": ["The moments are spins alone, and a site's is that within a sphere whose radius is about 0.4 of its atom's shortest bond. That holds only a third to three quarters of a 4d or 5d ion's spin.", "A label such as Ag1 counts that element's sites, in the structure's order.", "The polarisation is averaged over about 0.1 eV."], "caution": "Some of these results are doubtful; see the notes after them.", "structure": {"cell": {"a": 5.251, "b": 8.903, "c": 6.191, "beta": 110.06}, "sites": [["Ag", "2a", 0, 0, 0], ["Ag", "4g", 0, 0.3316, 0], ["Ni", "4h", 0, 0.3341, 0.5], ["Rh", "2c", 0, 0, 0.5], ["O", "4i", 0.3969, 0, 0.6842], ["O", "8j", 0.0974, 0.1634, 0.3206]], "relaxed_in": "r²SCAN+U (U = 2.4 eV on Ni)", "starting_structure": "a calculated one from the Alexandria database"}, "values": {"magnetic_order": "ferrimagnetic", "kind_of_order_is_decided_in_this_method": true, "net_moment_μB_per_formula_unit": 2.0, "magnetisation_T": 0.17, "site_moments_μB": {"Ag1": -0.1, "Ag2": -0.05, "Ni": 1.53, "Rh": -0.52, "O1": -0.04, "O2": -0.08}, "spin_polarisation_at_fermi_level_percent": 100, "whole_band_gap_of_the_insulating_spin_eV": 1.46, "list_of_orders": [{"order": "parallel spins on Ni with Rh opposed", "energy_meV_per_magnetic_atom": 0}, {"order": "spins opposed in none of the Ni–Ni pairs at 2.95 Å, none at 3.02 Å and 1/4 at 6.03 Å", "energy_meV_per_magnetic_atom": 14.0}, {"order": "spins opposed in none of the Ni–Ni pairs at 2.95 Å, all at 3.02 Å and half at 6.03 Å (0.3 μB on Rh)", "energy_meV_per_magnetic_atom": 26}, {"order": "spins opposed in none of the Ni–Ni pairs at 2.95 Å, all at 3.02 Å and none at 6.03 Å (0.3 μB on Rh)", "energy_meV_per_magnetic_atom": 29}, {"order": "spins opposed in all of the Ni–Ni pairs at 2.95 Å, all at 3.02 Å and all at 6.03 Å (0.3 μB on Rh)", "energy_meV_per_magnetic_atom": 46}]}, "ground_state": {"method": "r²SCAN+U", "program": "dft", "energy_above_hull_meV_per_atom": 91}, "notes_on_the_results": {"notes": ["By their coarse meshes of k-points, the list's energies can be several meV off.", "The crystal lies 91 meV per atom above another structure of this formula, one built by analogy with a form of Li₃Ni₂RhO₆, in space group C2/m too but with its atoms arranged differently.", "Spins are parallel out to 2.95 Å, and opposed in all of the Ni–Rh pairs at 2.97 Å and in all at 3.01 Å.", "This is the lowest state found from 14 collinear starts. The list's distances and energies, per Ni or Rh atom, are from rougher runs with fewer k-points, on the structure relaxed from parallel spins. With the two compared states relaxed and with the full k-points, the best other state of short period whose large spins aren't parallel (spins opposed in none of the pairs at 2.95 Å, all at 3.02 Å and half at 6.03 Å) lies 26 meV per Ni or Rh atom higher. An order that turns over less often, as with two layers up and two down, or unevenly, as with one spin in four, lies closer to parallel spins, at +13.1 meV per Ni or Rh atom with the full k-points, but isn't counted as the best other state. The list leaves out further states, from +29 up.", "The electrons with a U may settle in several states, and this is the lowest that a search found in this cell.", "It is a half-metal, with its gap in the minority spin.", "The crystal comes out as a metal with its U, which suits insulators: a U favours moments, and an order of charges or orbitals that would open a gap can be missed.", "The ground state leaves out spin–orbit coupling, which is strong on Rh, and can change or remove the moments, and with them the order and any gap."]}}